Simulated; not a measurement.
{"material": "amorphous Ta₉₂Nb₈ oxide", "nominal_atomic_percent": {"Nb": 2.29, "O": 71.43, "Ta": 26.29}, "how_its_cells_were_made": "The learned potential PET-MAD-S 1.6 cooled 6 melts of about 98 atoms (starting temperature 4200 to 4500 K) at 93 to 98 K/ps, with its pressure corrected to DFT's, to 45% of their starting temperature, and then to 300 K in a few ps. VASP, in r²SCAN+rVV10 without spin, then relaxed each glass's atoms and volume at 0 K. Springs kept the hot anions from pairing. So fast a quench leaves more disorder than a real glass has, and the composition may really crystallise or unmix.", "cell": "Number 5 of 6. One cell's values scatter about the glass's.", "atoms_in_the_cell": {"Nb": 2, "O": 70, "Ta": 26}, "structure": {"method": "A learned potential's quench, last relaxed in r²SCAN+rVV10 by our DFT code.", "cubic_cell_side_angstrom": 11.211, "positions_angstrom": {"Nb": [[0.62, 3.76, 5.32], [10.51, 10.12, 10.92]], "O": [[7.16, 8.11, 10.89], [4.49, 1.52, 3.66], [4.8, 4.06, 4.86], [0.52, 9.71, 1.11], [7.41, 8.18, 5.03], [8.29, 3.73, 6.81], [3.59, 9.07, 5.12], [10.34, 5.28, 0.87], [10.66, 1.25, 8.6], [9.41, 1.18, 6.1], [9.21, 2.91, 1.86], [3.8, 7.91, 7.77], [0.74, 10.72, 4.01], [1.18, 7.5, 8.61], [0.65, 3.6, 10.21], [2.61, 6.22, 11.09], [7.77, 1.34, 8.2], [9.54, 9.58, 5.62], [2.6, 5.12, 8.58], [5.67, 2.28, 6.32], [6.87, 1.04, 2.07], [1.75, 0.68, 1.73], [0.69, 5.15, 3.56], [0.48, 5.62, 5.99], [10.93, 3.23, 6.79], [3.53, 10.31, 2.61], [0.59, 0.05, 6.55], [4.27, 2.65, 9.07], [3.46, 8.62, 10.39], [2.78, 6.18, 4.63], [5.95, 10.31, 3.71], [7.49, 2.7, 4.34], [5.64, 9.58, 6.54], [2.35, 3.0, 5.3], [5.73, 4.18, 0.14], [5.07, 7.07, 0.73], [10.65, 0.8, 0.32], [0.77, 8.06, 5.94], [5.07, 6.9, 5.8], [3.69, 0.41, 6.1], [9.39, 0.35, 3.54], [4.09, 5.13, 2.38], [5.22, 7.45, 3.36], [5.77, 9.93, 9.44], [0.83, 3.27, 1.62], [10.36, 7.32, 3.81], [8.52, 5.73, 10.43], [1.96, 1.35, 10.12], [5.5, 10.02, 0.99], [8.64, 10.61, 10.5], [9.28, 6.81, 6.09], [7.93, 10.06, 7.82], [10.86, 2.82, 4.05], [7.06, 7.43, 7.82], [4.75, 6.35, 9.47], [9.2, 3.27, 9.47], [5.86, 4.83, 7.3], [1.68, 8.19, 3.07], [0.35, 10.23, 9.5], [6.43, 1.32, 10.36], [2.65, 10.44, 8.2], [9.82, 8.25, 8.03], [3.25, 3.65, 11.09], [4.38, 1.39, 0.92], [10.63, 5.56, 8.59], [6.97, 5.45, 4.71], [8.12, 7.01, 2.3], [9.29, 4.93, 3.71], [1.98, 2.22, 7.82], [9.9, 8.26, 0.01]], "Ta": [[0.94, 7.01, 4.34], [8.3, 1.75, 3.0], [7.3, 11.1, 9.33], [4.06, 2.08, 5.37], [8.58, 6.57, 4.17], [5.55, 8.78, 4.64], [11.05, 6.99, 7.3], [5.06, 2.52, 10.76], [4.49, 5.82, 4.18], [4.24, 5.41, 0.56], [10.41, 11.11, 5.19], [8.51, 7.13, 0.43], [5.05, 0.24, 2.31], [1.22, 0.51, 8.27], [8.35, 8.55, 6.84], [2.43, 3.41, 9.26], [1.67, 10.07, 2.58], [10.16, 4.66, 10.12], [2.83, 7.09, 9.39], [6.75, 3.84, 5.8], [3.81, 9.76, 6.82], [1.0, 1.77, 0.49], [10.62, 4.21, 2.43], [5.44, 6.58, 7.66], [5.29, 8.75, 10.93], [9.33, 2.28, 7.7]]}}, "density": {"method": "The volume that VASP's r²SCAN+rVV10 gave after the learned potential's quench.", "known_error": "It was 4% from the measured density (root mean square) in 45 oxide glasses and dense films.", "g_per_cm3": 7.08}, "thermal_conductivity": {"method": "Calculated by the harmonic theory of Allen and Feldman, in r²SCAN+rVV10 without spin, by our plane-wave PAW DFT code. That relaxed the cell's atoms again at its volume, to 0.003 eV/Å, and found its force constants by perturbation theory, at 500 eV and Γ. They were interpolated to 4×4×4 wavevectors, with the long-ranged forces of the Born charges. A mode's diffusivity sums its couplings to the others by the heat flux, and we gave that sum's delta function a Gaussian's standard deviation of 1.1 meV, which is four spacings of the lower half of the modes. The modes have Bose–Einstein statistics, and the structure is frozen at every temperature. Anharmonicity, the long free paths of sound waves, any electrons' heat and a film's interfaces are left out.", "known_error": "It usually reads low, and it failed its check on films. For about 55 bulk oxide glasses at room temperature, it gave a median 0.8 of the measured value, and 0.65 to 1.1 for eight in ten. About a quarter of those were measured as diffusivities, which we multiplied by our own heat capacities. For 19 oxide and nitride films the median was 0.8 too, but that range was 0.5 to 1.6, and it predicted the changes between one laboratory's films no better than assuming none. In–Zn and In–Ga–Zn oxides read 0.45 to 0.75, and no oxide of Hf or Zr could be checked. Other temperatures are nearly unchecked, and the cold values can be much lower still, as Si₃N₄'s was at 100 K.", "at_300_k_w_per_m_k": 0.651, "along_x_y_and_z_at_300_k_w_per_m_k": [0.631, 0.68, 0.641], "by_temperature_w_per_m_k": {"100 K": 0.359, "150 K": 0.473, "200 K": 0.552, "250 K": 0.609, "300 K": 0.651, "400 K": 0.707, "500 K": 0.74, "600 K": 0.761}}, "dielectric_response": {"method": "Perturbation theory in r²SCAN+rVV10 by our DFT code, on a shifted 2×2×2 mesh, with the ions' part from the harmonic modes at Γ. One soft mode can dominate that part in a cell.", "known_error": "These weren't themselves checked against measurements. In 356 oxide cells both constants were a median 2% above those of a method in VASP, whose static constant erred by about 25% against measured oxides. That one was 1.6 to 1.8 times too high for five of nine films with much La or Zr, and only 0.4 to 0.6 of the four highest measured constants, those of Nb₂O₅, SrTa₂O₆, LaLuO₃ and a bismuth borate.", "electronic_dielectric_constant": 4.2, "static_dielectric_constant": 18.4, "mean_born_charges_e": {"Nb": 5.71, "O": -2.51, "Ta": 6.31}}, "run_times": ["r²SCAN+rVV10 relaxation, perturbation theory with a field and Allen–Feldman sums in our DFT code (98 atoms): 540 s on 16 vCPUs (AMD EPYC)."]}